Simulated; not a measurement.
{"formula": "Mg6PtAg2", "space_group": "P-3m1", "property": "relaxed structure and formation energy", "method": {"name": "r²SCAN", "program": "our DFT code", "known_error": "On alloys and other crystals with few anions or none in our tests, it missed measured formation enthalpies by 0.05 eV per atom and volumes by 1.5% on average. Its competing phases and elements may have used any of our builds. Put on one zero, their energies agreed within 0.13 meV per atom in nine of ten, but about one magnetic run in fifty ended in another state."}, "notes": ["A learned potential took the relaxation's first steps, and DFT finished it. No distortion of lower symmetry was looked for, except any that an order of spins or orbitals brings, so the crystal may be unstable against one.", "The values with spin–orbit coupling rest on a further run, with no atom moved. All the others leave it out. In our tests on six compounds, our DFT code and VASP differed by 0.01 eV per atom on average in the coupling's effect on the formation energy.", "The hull is built from a list of measured and predicted phases of these elements, in the same method. Most of those were relaxed by a learned potential and then loosely by DFT, which in a few left the potential's cell as it was.", "In our tests the cohesive energies of 22 transition metals missed by 0.4 eV per atom on average, and a compound carries its elements' errors in proportion.", "The states at the Fermi level are averaged over about 0.1 eV.", "A label such as Mg1 counts that element's sites, in the structure's order.", "The formation energy is relative to hcp Mg, fcc Pt and fcc Ag.", "Our list of phases has no other structure of this formula, so none was compared."], "values": {"formation_energy_eV_per_atom": -0.299, "energy_above_hull_meV_per_atom": 77, "cohesive_energy_eV_per_atom": 2.71, "band_gap_eV": 0.0, "states_at_fermi_level_per_eV_per_atom": 0.3, "unenhanced_sommerfeld_coefficient_mJ_per_K2_per_mol_of_atoms": 0.71, "density_g_per_cm3": 5.52, "volume_Å3_per_atom": 18.62, "magnetic_order": "none", "formation_energy_with_spin_orbit_eV_per_atom": -0.289, "band_gap_with_spin_orbit_eV": 0.0, "states_at_fermi_level_with_spin_orbit_per_eV_per_atom": 0.3, "dimensions_of_bonding": 3, "is_polar": false, "nearest_neighbours_Å": {"Mg–Pt": 2.64, "Mg–Ag": 2.76}, "neighbours": {"Mg1": "1 Pt at 2.64 Å, 3 Ag at 2.76 Å and 6 Mg (3 at 2.98 and 3 at 3.30 Å)", "Mg2": "3 Pt at 2.81 Å, 4 Ag (1 at 2.86 and 3 at 3.03 Å) and 7 Mg (3 at 3.10, 1 at 3.11 and 3 at 3.30 Å)", "Mg3": "4 Ag (1 at 2.80 and 3 at 3.23 Å) and 7 Mg (3 at 2.91, 3 at 2.98 and 1 at 3.11 Å)", "Pt": "8 Mg (2 at 2.64 and 6 at 2.81 Å) [cube]", "Ag": "11 Mg at 2.76 to 3.23 Å"}, "shortest_distances_of_other_pairs_Å": {"Pt–Ag": 3.43}, "lowest_mixture_of_other_formulas": [{"formula": "Mg3Pt", "space_group": "P6_3cm", "share_of_atoms": 0.444, "formation_energy_eV_per_atom": -0.62, "structure_is_from": "the Materials Project"}, {"formula": "Mg2Ag", "space_group": "Fd-3m", "share_of_atoms": 0.333, "formation_energy_eV_per_atom": -0.16, "structure_is_from": "Alexandria"}, {"formula": "MgAg", "space_group": "Pm-3m", "share_of_atoms": 0.222, "formation_energy_eV_per_atom": -0.211, "structure_is_from": "the Materials Project"}], "energy_above_that_mixture_meV_per_atom": 77}, "structure": {"cell": {"a": 4.698, "c": 8.769}, "sites": [["Mg", "2c", 0, 0, 0.3008], ["Mg", "2d", "1/3", "2/3", 0.0858], ["Mg", "2d", "1/3", "2/3", 0.4404], ["Pt", "1a", 0, 0, 0], ["Ag", "2d", "1/3", "2/3", 0.7597]], "relaxed_in": "r²SCAN", "before_relaxation": {"source": "a calculated one from the Alexandria database", "space_group": "P-3m1", "cell": {"a": 4.736, "c": 8.85}, "sites": [["Mg", "2c", 0, 0, 0.3004], ["Mg", "2d", "1/3", "2/3", 0.0847], ["Mg", "2d", "1/3", "2/3", 0.4384], ["Pt", "1a", 0, 0, 0], ["Ag", "2d", "1/3", "2/3", 0.7582]]}}, "notes_on_the_results": {"notes": ["No lower state came from starting with parallel spins."]}, "run_times": {"relaxation_and_ground_state": ["The learned potential PET-MAD, first guess at the structure, which DFT may not use (9 atoms): 11 s on 4 vCPUs (AMD EPYC).", "Our DFT code, r²SCAN single point, 5 runs (9 atoms): from 7 s (243 k-points, light settings) to 26 s (243 k-points, spin-polarised, light settings) on 4 vCPUs, summing to 68 s.", "Our DFT code, r²SCAN relaxation, 2 runs (9 atoms, 4 steps): 7 s (288 k-points) and 12 s (648 k-points) on 16 vCPUs (AMD EPYC).", "Our DFT code, r²SCAN single point with band energies (9 atoms, 375 k-points, bands at 161 k-points): 9 s on 16 vCPUs (AMD EPYC).", "Our DFT code, r²SCAN single point with density of states (9 atoms, 144 k-points, 1,152-point k-mesh for the density of states): 14 s on 4 vCPUs (AMD EPYC).", "Our DFT code, r²SCAN+SOC single point with density of states (9 atoms, 144 k-points, 1,152-point k-mesh for the density of states): 19 s on 16 vCPUs (Intel Xeon).", "Together these used 19 vCPU-minutes."]}}